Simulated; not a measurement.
{"material": "amorphous Dy₀.₉Al₀.₁O₀.₉₁N₀.₃₉ on GaN", "family": "amorphous insulators on GaN and silicon carbide", "design": {"channel": "GaN", "host": "Dy", "guest": "Al", "share": 0.1, "nitrogen": 0.3}, "what": "one periodic stack of amorphous Dy₀.₉Al₀.₁O₀.₉₁N₀.₃₉ and GaN(0001), with two interfaces", "formula": "Al5Dy42Ga120H18N141O48", "method": "Quenched from the melt with the learned potential PET-MAD, and partly relaxed in r²SCAN (our DFT code) with the channel's inner planes held. The barriers use this stack's line-up, HSE06 edges for the channel, and dielectric-dependent PBE0 edges for the vibrating glass. The channel is two mirrored halves, whose backs are capped with hydrogen and face each other across a gap.", "check_against_measurements": {"summary": "Barriers for holes were compared with 18 photoemission values from three groups, mostly of simple oxides on GaN. A change of insulator within one group's values was 0.63 eV off, against 1.03 eV for predicting no change, but among the metal oxides alone it was hardly better than predicting no change. Barriers for electrons failed the same check (1.6 eV off, no better than no change), and oxynitrides, the interface's own dipole and the other properties are unchecked.", "properties": {"barrier for holes": {"bar": "missed, with an error in a change of 0.63 eV, where 0.5 was allowed and predicting no change gives 1.03", "least_change_taken_as_resolved": "0.65 eV"}}, "failed": {"barrier for electrons": "an error in a change of 1.63 eV, against a bar of 0.50 and 1.60 for predicting no change"}}, "known_limit": "Against 12 measured cases on GaN and SiC, ten of this method's conduction edges were within about 0.8 eV, as often high as low. MgO's was about 3 eV too low, and that of an oxide of Al and Ti 1.5 eV too high. So a change in the barrier for electrons between insulators was no better than predicting none. Where our DFT code holds a lanthanide's 4f shell in the core, it uses pslibrary's PAW files with an added f projector. That projector was set by agreement with VASP, so a repeat in VASP isn't wholly independent.", "caveats": ["The learned potential treated Dy as Y. DFT has Dy with its 4f shell in the core, so the edges leave out any 4f levels.", "By our own rule, a cell is partly crystallised if its cations' strongest Bragg peak is over half a perfect crystal's. Glassy ones have 0.15 to 0.4 of it, and some lie between.", "The hybrid's gaps of these glasses can miss those of real films by about 2 eV either way. Silica's is 9.9 eV against a measured 8.9 (Afanas'ev and Stesmans, 2000), and MgO's barriers on GaN are 2.3 eV for holes and 0.1 for electrons, against a measured 1.2 and 2.8 (Supardan and colleagues, 2019)."], "quench_ps": 13.8, "partly_crystallised": false, "strongest_bragg_peak_of_the_cations": 0.271, "barriers_ev": {"electrons": 0.408, "holes": -0.069}, "r2scan_gap_at_one_k_point_ev": 1.313, "largest_force_left_ev_angstrom": 0.428, "structure_from_learned_potential": {"lattice_angstrom": [[9.567, 5.524, 0.0], [-9.567, 5.524, 0.0], [0.0, 0.0, 47.965]], "sites_fractional": [["Ga", 0.0014, 0.5154, 0.5861], ["Ga", 0.1642, 0.8496, 0.5844], ["Ga", 0.0124, 0.9975, 0.5822], ["Ga", 0.1644, 0.335, 0.5853], ["Ga", 0.3291, 0.6682, 0.5861], ["Ga", 0.3144, 0.1515, 0.5842], ["Ga", 0.4882, 0.4928, 0.5867], ["Ga", 0.6701, 0.8346, 0.5858], ["Ga", 0.507, 0.003, 0.5767], ["Ga", 0.6696, 0.3342, 0.587], ["Ga", 0.8263, 0.6647, 0.5844], ["Ga", 0.846, 0.1747, 0.5887], ["N", 0.169, 0.6807, 0.5724], ["N", 0.3404, 0.0019, 0.5697], ["N", 0.1649, 0.1734, 0.569], ["N", 0.3296, 0.5028, 0.5719], ["N", 0.5015, 0.8325, 0.5719], ["N", 0.4929, 0.3243, 0.5745], ["N", 0.6567, 0.6616, 0.5721], ["N", 0.8401, 0.0021, 0.5732], ["N", 0.6754, 0.17, 0.5722], ["N", 0.8284, 0.4996, 0.5716], ["N", 0.9912, 0.8247, 0.569], ["N", 0.0031, 0.3455, 0.5726], ["Ga", 0.1667, 0.6681, 0.5314], ["Ga", 0.3326, 1.0, 0.5291], ["Ga", 0.1664, 0.1684, 0.5294], ["Ga", 0.3327, 0.4997, 0.5313], ["Ga", 0.4999, 0.8305, 0.5302], ["Ga", 0.4993, 0.3324, 0.5321], ["Ga", 0.6653, 0.6657, 0.5313], ["Ga", 0.8343, 0.0008, 0.5317], ["Ga", 0.6708, 0.17, 0.5305], ["Ga", 0.8333, 0.5003, 0.5311], ["Ga", 0.9984, 0.8316, 0.5295], ["Ga", 0.0008, 0.3352, 0.5317], ["N", 0.0, 0.5, 0.5175], ["N", 0.1667, 0.8333, 0.5175], ["N", 0.0, 0.0, 0.5175], ["N", 0.1667, 0.3333, 0.5175], ["N", 0.3333, 0.6667, 0.5175], ["N", 0.3333, 0.1667, 0.5175], ["N", 0.5, 0.5, 0.5175], ["N", 0.6667, 0.8333, 0.5175], ["N", 0.5, 0.0, 0.5175], ["N", 0.6667, 0.3333, 0.5175], ["N", 0.8333, 0.6667, 0.5175], ["N", 0.8333, 0.1667, 0.5175], ["Ga", 0.0, 0.5, 0.4767], ["Ga", 0.1667, 0.8333, 0.4767], ["Ga", 0.0, 0.0, 0.4767], ["Ga", 0.1667, 0.3333, 0.4767], ["Ga", 0.3333, 0.6667, 0.4767], ["Ga", 0.3333, 0.1667, 0.4767], ["Ga", 0.5, 0.5, 0.4767], ["Ga", 0.6667, 0.8333, 0.4767], ["Ga", 0.5, 0.0, 0.4767], ["Ga", 0.6667, 0.3333, 0.4767], ["Ga", 0.8333, 0.6667, 0.4767], ["Ga", 0.8333, 0.1667, 0.4767], ["N", 0.1667, 0.6667, 0.4633], ["N", 0.3333, 1.0, 0.4633], ["N", 0.1667, 0.1667, 0.4633], ["N", 0.3333, 0.5, 0.4633], ["N", 0.5, 0.8333, 0.4633], ["N", 0.5, 0.3333, 0.4633], ["N", 0.6667, 0.6667, 0.4633], ["N", 0.8333, 1.0, 0.4633], ["N", 0.6667, 0.1667, 0.4633], ["N", 0.8333, 0.5, 0.4633], ["N", 0.0, 0.8333, 0.4633], ["N", 1.0, 0.3333, 0.4633], ["Ga", 0.1667, 0.6667, 0.4225], ["Ga", 0.3333, 1.0, 0.4225], ["Ga", 0.1667, 0.1667, 0.4225], ["Ga", 0.3333, 0.5, 0.4225], ["Ga", 0.5, 0.8333, 0.4225], ["Ga", 0.5, 0.3333, 0.4225], ["Ga", 0.6667, 0.6667, 0.4225], ["Ga", 0.8333, 1.0, 0.4225], ["Ga", 0.6667, 0.1667, 0.4225], ["Ga", 0.8333, 0.5, 0.4225], ["Ga", 0.0, 0.8333, 0.4225], ["Ga", 1.0, 0.3333, 0.4225], ["N", 0.0, 0.5, 0.4092], ["N", 0.1667, 0.8333, 0.4092], ["N", 0.0, 0.0, 0.4092], ["N", 0.1667, 0.3333, 0.4092], ["N", 0.3333, 0.6667, 0.4092], ["N", 0.3333, 0.1667, 0.4092], ["N", 0.5, 0.5, 0.4092], ["N", 0.6667, 0.8333, 0.4092], ["N", 0.5, 0.0, 0.4092], ["N", 0.6667, 0.3333, 0.4092], ["N", 0.8333, 0.6667, 0.4092], ["N", 0.8333, 0.1667, 0.4092], ["Ga", 0.0, 0.5, 0.3684], ["Ga", 0.1667, 0.8333, 0.3684], ["Ga", 0.0, 0.0, 0.3684], ["Ga", 0.1667, 0.3333, 0.3684], ["Ga", 0.3333, 0.6667, 0.3684], ["Ga", 0.3333, 0.1667, 0.3684], ["Ga", 0.5, 0.5, 0.3684], ["Ga", 0.6667, 0.8333, 0.3684], ["Ga", 0.5, 0.0, 0.3684], ["Ga", 0.6667, 0.3333, 0.3684], ["Ga", 0.8333, 0.6667, 0.3684], ["Ga", 0.8333, 0.1667, 0.3684], ["N", 0.1667, 0.6667, 0.355], ["N", 0.3333, 1.0, 0.355], ["N", 0.1667, 0.1667, 0.355], ["N", 0.3333, 0.5, 0.355], ["N", 0.5, 0.8333, 0.355], ["N", 0.5, 0.3333, 0.355], ["N", 0.6667, 0.6667, 0.355], ["N", 0.8333, 1.0, 0.355], ["N", 0.6667, 0.1667, 0.355], ["N", 0.8333, 0.5, 0.355], ["N", 0.0, 0.8333, 0.355], ["N", 1.0, 0.3333, 0.355], ["H", 0.3333, 1.0, 0.3338], ["H", 0.1667, 0.1667, 0.3338], ["H", 0.3333, 0.5, 0.3338], ["H", 0.5, 0.8333, 0.3338], ["H", 0.6667, 0.6667, 0.3338], ["H", 0.6667, 0.1667, 0.3338], ["H", 0.8333, 0.5, 0.3338], ["H", 0.0, 0.8333, 0.3338], ["H", 1.0, 0.3333, 0.3338], ["Ga", 0.9966, 0.5122, 0.001], ["Ga", 0.1566, 0.823, 0.9979], ["Ga", 0.0039, 0.0229, 0.9971], ["Ga", 0.1733, 0.3552, 0.0018], ["Ga", 0.3297, 0.6451, 0.9995], ["Ga", 0.3269, 0.1753, 0.9956], ["Ga", 0.5072, 0.4986, 0.0087], ["Ga", 0.676, 0.822, 0.9958], ["Ga", 0.5153, 0.0045, 0.997], ["Ga", 0.6713, 0.3435, 0.9985], ["Ga", 0.8585, 0.6716, 0.0016], ["Ga", 0.8125, 0.1527, 0.9973], ["N", 0.1751, 0.6682, 0.0138], ["N", 0.3342, 0.9998, 0.008], ["N", 0.1684, 0.1812, 0.0136], ["N", 0.3459, 0.502, 0.0182], ["N", 0.5023, 0.8245, 0.0083], ["N", 0.4987, 0.3274, 0.0133], ["N", 0.679, 0.6643, 0.0132], ["N", 0.8272, 0.9966, 0.0121], ["N", 0.6628, 0.1724, 0.0138], ["N", 0.8314, 0.499, 0.0165], ["N", 0.0078, 0.8538, 0.0131], ["N", 0.9877, 0.3315, 0.0107], ["Ga", 0.1678, 0.6675, 0.0544], ["Ga", 0.3337, 0.0003, 0.0518], ["Ga", 0.1671, 0.1678, 0.0537], ["Ga", 0.3332, 0.5, 0.0572], ["Ga", 0.5005, 0.8322, 0.0525], ["Ga", 0.4995, 0.3295, 0.0546], ["Ga", 0.6702, 0.669, 0.0548], ["Ga", 0.8334, 0.9999, 0.0531], ["Ga", 0.6667, 0.1677, 0.054], ["Ga", 0.8324, 0.499, 0.0557], ["Ga", 0.0022, 0.8376, 0.0538], ["Ga", 0.9965, 0.332, 0.0531], ["N", 0.0, 0.5, 0.0675], ["N", 0.1667, 0.8333, 0.0675], ["N", 0.0, 0.0, 0.0675], ["N", 0.1667, 0.3333, 0.0675], ["N", 0.3333, 0.6667, 0.0675], ["N", 0.3333, 0.1667, 0.0675], ["N", 0.5, 0.5, 0.0675], ["N", 0.6667, 0.8333, 0.0675], ["N", 0.5, 0.0, 0.0675], ["N", 0.6667, 0.3333, 0.0675], ["N", 0.8333, 0.6667, 0.0675], ["N", 0.8333, 0.1667, 0.0675], ["Ga", 0.0, 0.5, 0.1083], ["Ga", 0.1667, 0.8333, 0.1083], ["Ga", 0.0, 0.0, 0.1083], ["Ga", 0.1667, 0.3333, 0.1083], ["Ga", 0.3333, 0.6667, 0.1083], ["Ga", 0.3333, 0.1667, 0.1083], ["Ga", 0.5, 0.5, 0.1083], ["Ga", 0.6667, 0.8333, 0.1083], ["Ga", 0.5, 0.0, 0.1083], ["Ga", 0.6667, 0.3333, 0.1083], ["Ga", 0.8333, 0.6667, 0.1083], ["Ga", 0.8333, 0.1667, 0.1083], ["N", 0.1667, 0.6667, 0.1216], ["N", 0.3333, 1.0, 0.1216], ["N", 0.1667, 0.1667, 0.1216], ["N", 0.3333, 0.5, 0.1216], ["N", 0.5, 0.8333, 0.1216], ["N", 0.5, 0.3333, 0.1216], ["N", 0.6667, 0.6667, 0.1216], ["N", 0.8333, 1.0, 0.1216], ["N", 0.6667, 0.1667, 0.1216], ["N", 0.8333, 0.5, 0.1216], ["N", 0.0, 0.8333, 0.1216], ["N", 1.0, 0.3333, 0.1216], ["Ga", 0.1667, 0.6667, 0.1624], ["Ga", 0.3333, 1.0, 0.1624], ["Ga", 0.1667, 0.1667, 0.1624], ["Ga", 0.3333, 0.5, 0.1624], ["Ga", 0.5, 0.8333, 0.1624], ["Ga", 0.5, 0.3333, 0.1624], ["Ga", 0.6667, 0.6667, 0.1624], ["Ga", 0.8333, 1.0, 0.1624], ["Ga", 0.6667, 0.1667, 0.1624], ["Ga", 0.8333, 0.5, 0.1624], ["Ga", 0.0, 0.8333, 0.1624], ["Ga", 1.0, 0.3333, 0.1624], ["N", 0.0, 0.5, 0.1758], ["N", 0.1667, 0.8333, 0.1758], ["N", 0.0, 0.0, 0.1758], ["N", 0.1667, 0.3333, 0.1758], ["N", 0.3333, 0.6667, 0.1758], ["N", 0.3333, 0.1667, 0.1758], ["N", 0.5, 0.5, 0.1758], ["N", 0.6667, 0.8333, 0.1758], ["N", 0.5, 0.0, 0.1758], ["N", 0.6667, 0.3333, 0.1758], ["N", 0.8333, 0.6667, 0.1758], ["N", 0.8333, 0.1667, 0.1758], ["Ga", 0.0, 0.5, 0.2166], ["Ga", 0.1667, 0.8333, 0.2166], ["Ga", 0.0, 0.0, 0.2166], ["Ga", 0.1667, 0.3333, 0.2166], ["Ga", 0.3333, 0.6667, 0.2166], ["Ga", 0.3333, 0.1667, 0.2166], ["Ga", 0.5, 0.5, 0.2166], ["Ga", 0.6667, 0.8333, 0.2166], ["Ga", 0.5, 0.0, 0.2166], ["Ga", 0.6667, 0.3333, 0.2166], ["Ga", 0.8333, 0.6667, 0.2166], ["Ga", 0.8333, 0.1667, 0.2166], ["N", 0.1667, 0.6667, 0.2299], ["N", 0.3333, 1.0, 0.2299], ["N", 0.1667, 0.1667, 0.2299], ["N", 0.3333, 0.5, 0.2299], ["N", 0.5, 0.8333, 0.2299], ["N", 0.5, 0.3333, 0.2299], ["N", 0.6667, 0.6667, 0.2299], ["N", 0.8333, 1.0, 0.2299], ["N", 0.6667, 0.1667, 0.2299], ["N", 0.8333, 0.5, 0.2299], ["N", 0.0, 0.8333, 0.2299], ["N", 1.0, 0.3333, 0.2299], ["H", 0.3333, 1.0, 0.2512], ["H", 0.1667, 0.1667, 0.2512], ["H", 0.3333, 0.5, 0.2512], ["H", 0.5, 0.8333, 0.2512], ["H", 0.6667, 0.6667, 0.2512], ["H", 0.6667, 0.1667, 0.2512], ["H", 0.8333, 0.5, 0.2512], ["H", 0.0, 0.8333, 0.2512], ["H", 1.0, 0.3333, 0.2512], ["O", 0.8628, 0.7651, 0.7436], ["Dy", 0.9976, 0.7352, 0.8752], ["Dy", 0.2825, 0.4774, 0.653], ["Dy", 0.1528, 0.9913, 0.938], ["Dy", 0.9707, 0.0778, 0.8009], ["O", 0.8274, 0.318, 0.8598], ["N", 0.6828, 0.0687, 0.9611], ["O", 0.396, 0.1957, 0.7216], ["O", 0.9028, 0.5686, 0.8062], ["Dy", 0.0568, 0.127, 0.872], ["O", 0.6429, 0.8956, 0.9029], ["O", 0.0254, 0.9289, 0.6714], ["O", 0.8493, 0.0797, 0.6912], ["O", 0.2701, 0.7559, 0.7885], ["O", 0.1667, 0.199, 0.8301], ["Dy", 0.2915, 0.1167, 0.8111], ["O", 0.7944, 0.6503, 0.8575], ["N", 0.2939, 0.3868, 0.7028], ["Dy", 0.7737, 0.2799, 0.9359], ["O", 0.2703, 0.8776, 0.9457], ["Dy", 0.9551, 0.4282, 0.8231], ["N", 0.8743, 0.1938, 0.627], ["O", 0.3105, 0.1649, 0.6674], ["Dy", 0.1451, 0.2953, 0.9411], ["Dy", 0.0879, 0.7767, 0.8024], ["O", 0.6903, 0.3273, 0.625], ["Dy", 0.5249, 0.2095, 0.6527], ["N", 0.8623, 0.0108, 0.8451], ["N", 0.6948, 0.2908, 0.7325], ["Dy", 0.6827, 0.4252, 0.8763], ["Dy", 0.9716, 0.7201, 0.6545], ["O", 0.5604, 0.9805, 0.8313], ["O", 0.0178, 0.412, 0.9311], ["Al", 0.3155, 0.839, 0.7536], ["O", 0.4172, 0.572, 0.7646], ["N", 0.1549, 0.8334, 0.7403], ["Dy", 0.3521, 0.7993, 0.8449], ["N", 0.4659, 0.2527, 0.779], ["Dy", 0.503, 0.3234, 0.9351], ["O", 0.8381, 0.1473, 0.75], ["Dy", 0.2099, 0.9849, 0.7029], ["N", 0.227, 0.4921, 0.9699], ["Dy", 0.8155, 0.6348, 0.9377], ["N", 0.9941, 0.6663, 0.9715], ["O", 0.7196, 0.776, 0.9595], ["Dy", 0.3166, 0.4341, 0.8424], ["Dy", 0.7174, 0.0653, 0.8679], ["O", 0.0022, 0.5646, 0.6233], ["Dy", 0.6411, 0.406, 0.8059], ["O", 0.5745, 0.5297, 0.7325], ["Dy", 0.3868, 0.1022, 0.8734], ["Dy", 0.6655, 0.7132, 0.7647], ["O", 0.9091, 0.1608, 0.9017], ["Dy", 0.5116, 0.6681, 0.9001], ["O", 0.8884, 0.5406, 0.9033], ["O", 0.301, 0.6926, 0.7323], ["O", 0.419, 0.9279, 0.8821], ["O", 0.1843, 0.3636, 0.8803], ["Al", 0.8377, 0.3093, 0.755], ["Dy", 0.1205, 0.1078, 0.6439], ["O", 0.1679, 0.4659, 0.8167], ["O", 0.0098, 0.4465, 0.7453], ["Dy", 0.8558, 0.8859, 0.7057], ["Dy", 0.6962, 0.7618, 0.835], ["O", 0.3159, 0.6639, 0.6242], ["Dy", 0.4488, 0.628, 0.7162], ["O", 0.6403, 0.599, 0.8029], ["N", 0.1632, 0.9968, 0.6105], ["O", 0.775, 0.6912, 0.681], ["O", 0.11, 0.4735, 0.676], ["Dy", 0.4708, 0.9325, 0.9251], ["N", 0.074, 0.9624, 0.7886], ["Dy", 0.6602, 0.0512, 0.7179], ["O", 0.1899, 0.7929, 0.6773], ["Dy", 0.0525, 0.2328, 0.7238], ["O", 0.0971, 0.6107, 0.8591], ["N", 0.4966, 0.3023, 0.8442], ["N", 0.2236, 0.921, 0.8392], ["O", 0.4679, 0.4817, 0.6251], ["Dy", 0.7241, 0.4968, 0.7103], ["Al", 0.3912, 0.3021, 0.6936], ["Dy", 0.3766, 0.8112, 0.658], ["O", 0.9582, 0.8311, 0.9139], ["O", 0.1582, 0.3018, 0.7645], ["Al", 0.5134, 0.1841, 0.7477], ["O", 0.7343, 0.9008, 0.7918], ["Dy", 0.636, 0.6513, 0.646], ["O", 0.7898, 0.278, 0.7923], ["Dy", 0.6403, 0.0351, 0.7899], ["Dy", 0.8074, 0.9754, 0.9363], ["N", 0.0632, 0.0387, 0.7258], ["Dy", 0.3726, 0.3559, 0.753], ["Dy", 0.0978, 0.6116, 0.7097], ["O", 0.9046, 0.5373, 0.6835], ["O", 0.6593, 0.8382, 0.6243], ["N", 0.5832, 0.2147, 0.9063], ["Dy", 0.0188, 0.4232, 0.8866], ["O", 0.4642, 0.6794, 0.6717], ["N", 0.012, 0.0794, 0.9586], ["Dy", 0.2126, 0.5308, 0.7729], ["O", 0.3579, 0.6981, 0.9217], ["O", 0.822, 0.6897, 0.6221], ["Al", 0.04, 0.9041, 0.752], ["O", 0.6434, 0.8367, 0.7253], ["Dy", 0.735, 0.0214, 0.6511], ["Dy", 0.9168, 0.3915, 0.6501], ["O", 0.5623, 0.3858, 0.6789], ["N", 0.6958, 0.3979, 0.9602], ["O", 0.2157, 0.1006, 0.8977], ["N", 0.5499, 0.0324, 0.6684], ["O", 0.1762, 0.3071, 0.6232], ["N", 0.3064, 0.2116, 0.9576], ["Dy", 0.1663, 0.6307, 0.9461], ["N", 0.4734, 0.6616, 0.8546], ["O", 0.6016, 0.5224, 0.9108], ["N", 0.4895, 0.0023, 0.7525]]}, "structure_after_r2scan": {"lattice_angstrom": [[9.567, 5.524, 0.0], [-9.567, 5.524, 0.0], [0.0, 0.0, 47.965]], "sites_fractional": [["Ga", 0.9956, 0.5088, 0.5871], ["Ga", 0.1625, 0.8488, 0.5849], ["Ga", 0.0107, 0.996, 0.5832], ["Ga", 0.1587, 0.3301, 0.5869], ["Ga", 0.3268, 0.6646, 0.5874], ["Ga", 0.316, 0.1519, 0.5843], ["Ga", 0.487, 0.4902, 0.5857], ["Ga", 0.6696, 0.8328, 0.5867], ["Ga", 0.5046, 0.0011, 0.5774], ["Ga", 0.6545, 0.3245, 0.5858], ["Ga", 0.8256, 0.6617, 0.5848], ["Ga", 0.8345, 0.172, 0.5907], ["N", 0.1652, 0.6766, 0.5736], ["N", 0.3378, 0.9993, 0.5698], ["N", 0.163, 0.1723, 0.5699], ["N", 0.3243, 0.4981, 0.5726], ["N", 0.4996, 0.8297, 0.5728], ["N", 0.4867, 0.3244, 0.572], ["N", 0.6569, 0.6607, 0.5724], ["N", 0.8386, 0.0024, 0.5744], ["N", 0.6716, 0.1668, 0.5712], ["N", 0.8231, 0.4935, 0.5723], ["N", 0.9895, 0.8234, 0.5693], ["N", 0.9975, 0.3397, 0.5739], ["Ga", 0.1662, 0.6679, 0.5321], ["Ga", 0.3328, 0.0001, 0.5294], ["Ga", 0.1663, 0.1686, 0.53], ["Ga", 0.3316, 0.4989, 0.5318], ["Ga", 0.4998, 0.8302, 0.5308], ["Ga", 0.4984, 0.3324, 0.5314], ["Ga", 0.6654, 0.6656, 0.5316], ["Ga", 0.8344, 0.0014, 0.5324], ["Ga", 0.6703, 0.1692, 0.5305], ["Ga", 0.8326, 0.4995, 0.5316], ["Ga", 0.9982, 0.8317, 0.5297], ["Ga", 0.9999, 0.3342, 0.5325], ["N", 0.0, 0.5, 0.5175], ["N", 0.1667, 0.8333, 0.5175], ["N", 0.0, 0.0, 0.5175], ["N", 0.1667, 0.3333, 0.5175], ["N", 0.3333, 0.6667, 0.5175], ["N", 0.3333, 0.1667, 0.5175], ["N", 0.5, 0.5, 0.5175], ["N", 0.6667, 0.8333, 0.5175], ["N", 0.5, 0.0, 0.5175], ["N", 0.6667, 0.3333, 0.5175], ["N", 0.8333, 0.6667, 0.5175], ["N", 0.8333, 0.1667, 0.5175], ["Ga", 0.0, 0.5, 0.4767], ["Ga", 0.1667, 0.8333, 0.4767], ["Ga", 0.0, 0.0, 0.4767], ["Ga", 0.1667, 0.3333, 0.4767], ["Ga", 0.3333, 0.6667, 0.4767], ["Ga", 0.3333, 0.1667, 0.4767], ["Ga", 0.5, 0.5, 0.4767], ["Ga", 0.6667, 0.8333, 0.4767], ["Ga", 0.5, 0.0, 0.4767], ["Ga", 0.6667, 0.3333, 0.4767], ["Ga", 0.8333, 0.6667, 0.4767], ["Ga", 0.8333, 0.1667, 0.4767], ["N", 0.1667, 0.6667, 0.4633], ["N", 0.3333, 1.0, 0.4633], ["N", 0.1667, 0.1667, 0.4633], ["N", 0.3333, 0.5, 0.4633], ["N", 0.5, 0.8333, 0.4633], ["N", 0.5, 0.3333, 0.4633], ["N", 0.6667, 0.6667, 0.4633], ["N", 0.8333, 1.0, 0.4633], ["N", 0.6667, 0.1667, 0.4633], ["N", 0.8333, 0.5, 0.4633], ["N", 0.0, 0.8333, 0.4633], ["N", 1.0, 0.3333, 0.4633], ["Ga", 0.1667, 0.6667, 0.4225], ["Ga", 0.3333, 1.0, 0.4225], ["Ga", 0.1667, 0.1667, 0.4225], ["Ga", 0.3333, 0.5, 0.4225], ["Ga", 0.5, 0.8333, 0.4225], ["Ga", 0.5, 0.3333, 0.4225], ["Ga", 0.6667, 0.6667, 0.4225], ["Ga", 0.8333, 1.0, 0.4225], ["Ga", 0.6667, 0.1667, 0.4225], ["Ga", 0.8333, 0.5, 0.4225], ["Ga", 0.0, 0.8333, 0.4225], ["Ga", 1.0, 0.3333, 0.4225], ["N", 0.0, 0.5, 0.4092], ["N", 0.1667, 0.8333, 0.4092], ["N", 0.0, 0.0, 0.4092], ["N", 0.1667, 0.3333, 0.4092], ["N", 0.3333, 0.6667, 0.4092], ["N", 0.3333, 0.1667, 0.4092], ["N", 0.5, 0.5, 0.4092], ["N", 0.6667, 0.8333, 0.4092], ["N", 0.5, 0.0, 0.4092], ["N", 0.6667, 0.3333, 0.4092], ["N", 0.8333, 0.6667, 0.4092], ["N", 0.8333, 0.1667, 0.4092], ["Ga", 0.0, 0.5, 0.3684], ["Ga", 0.1667, 0.8333, 0.3684], ["Ga", 0.0, 0.0, 0.3684], ["Ga", 0.1667, 0.3333, 0.3684], ["Ga", 0.3333, 0.6667, 0.3684], ["Ga", 0.3333, 0.1667, 0.3684], ["Ga", 0.5, 0.5, 0.3684], ["Ga", 0.6667, 0.8333, 0.3684], ["Ga", 0.5, 0.0, 0.3684], ["Ga", 0.6667, 0.3333, 0.3684], ["Ga", 0.8333, 0.6667, 0.3684], ["Ga", 0.8333, 0.1667, 0.3684], ["N", 0.1667, 0.6667, 0.355], ["N", 0.3333, 1.0, 0.355], ["N", 0.1667, 0.1667, 0.355], ["N", 0.3333, 0.5, 0.355], ["N", 0.5, 0.8333, 0.355], ["N", 0.5, 0.3333, 0.355], ["N", 0.6667, 0.6667, 0.355], ["N", 0.8333, 1.0, 0.355], ["N", 0.6667, 0.1667, 0.355], ["N", 0.8333, 0.5, 0.355], ["N", 0.0, 0.8333, 0.355], ["N", 1.0, 0.3333, 0.355], ["H", 0.3333, 1.0, 0.3338], ["H", 0.1667, 0.1667, 0.3338], ["H", 0.3333, 0.5, 0.3338], ["H", 0.5, 0.8333, 0.3338], ["H", 0.6667, 0.6667, 0.3338], ["H", 0.6667, 0.1667, 0.3338], ["H", 0.8333, 0.5, 0.3338], ["H", 0.0, 0.8333, 0.3338], ["H", 1.0, 0.3333, 0.3338], ["Ga", 0.9917, 0.5084, 0.0007], ["Ga", 0.1751, 0.8294, 0.9952], ["Ga", 0.0073, 0.0206, 0.9967], ["Ga", 0.1737, 0.3511, 0.0009], ["Ga", 0.3297, 0.6423, 0.9994], ["Ga", 0.333, 0.1757, 0.9953], ["Ga", 0.5088, 0.4983, 0.008], ["Ga", 0.6771, 0.8213, 0.9961], ["Ga", 0.5187, 0.0039, 0.9978], ["Ga", 0.6706, 0.3393, 0.9978], ["Ga", 0.8603, 0.6681, 0.001], ["Ga", 0.8144, 0.1503, 0.9977], ["N", 0.175, 0.6662, 0.0127], ["N", 0.3424, 0.0037, 0.0093], ["N", 0.1716, 0.1795, 0.013], ["N", 0.3459, 0.4994, 0.0178], ["N", 0.503, 0.8227, 0.0086], ["N", 0.5012, 0.3282, 0.0133], ["N", 0.6809, 0.6638, 0.0133], ["N", 0.8315, 0.9949, 0.0123], ["N", 0.6663, 0.1718, 0.0142], ["N", 0.8281, 0.4949, 0.0168], ["N", 0.0157, 0.8509, 0.0112], ["N", 0.9896, 0.3305, 0.0107], ["Ga", 0.1679, 0.6678, 0.0536], ["Ga", 0.3348, 0.001, 0.0516], ["Ga", 0.1676, 0.1681, 0.0533], ["Ga", 0.3333, 0.4999, 0.0568], ["Ga", 0.5005, 0.8318, 0.0523], ["Ga", 0.4997, 0.3295, 0.0543], ["Ga", 0.6705, 0.6687, 0.0546], ["Ga", 0.8338, 0.9997, 0.0531], ["Ga", 0.6668, 0.1681, 0.0541], ["Ga", 0.8319, 0.4987, 0.0557], ["Ga", 0.0039, 0.8378, 0.0527], ["Ga", 0.9967, 0.3321, 0.0528], ["N", 0.0, 0.5, 0.0675], ["N", 0.1667, 0.8333, 0.0675], ["N", 0.0, 0.0, 0.0675], ["N", 0.1667, 0.3333, 0.0675], ["N", 0.3333, 0.6667, 0.0675], ["N", 0.3333, 0.1667, 0.0675], ["N", 0.5, 0.5, 0.0675], ["N", 0.6667, 0.8333, 0.0675], ["N", 0.5, 0.0, 0.0675], ["N", 0.6667, 0.3333, 0.0675], ["N", 0.8333, 0.6667, 0.0675], ["N", 0.8333, 0.1667, 0.0675], ["Ga", 0.0, 0.5, 0.1083], ["Ga", 0.1667, 0.8333, 0.1083], ["Ga", 0.0, 0.0, 0.1083], ["Ga", 0.1667, 0.3333, 0.1083], ["Ga", 0.3333, 0.6667, 0.1083], ["Ga", 0.3333, 0.1667, 0.1083], ["Ga", 0.5, 0.5, 0.1083], ["Ga", 0.6667, 0.8333, 0.1083], ["Ga", 0.5, 0.0, 0.1083], ["Ga", 0.6667, 0.3333, 0.1083], ["Ga", 0.8333, 0.6667, 0.1083], ["Ga", 0.8333, 0.1667, 0.1083], ["N", 0.1667, 0.6667, 0.1216], ["N", 0.3333, 1.0, 0.1216], ["N", 0.1667, 0.1667, 0.1216], ["N", 0.3333, 0.5, 0.1216], ["N", 0.5, 0.8333, 0.1216], ["N", 0.5, 0.3333, 0.1216], ["N", 0.6667, 0.6667, 0.1216], ["N", 0.8333, 1.0, 0.1216], ["N", 0.6667, 0.1667, 0.1216], ["N", 0.8333, 0.5, 0.1216], ["N", 0.0, 0.8333, 0.1216], ["N", 1.0, 0.3333, 0.1216], ["Ga", 0.1667, 0.6667, 0.1624], ["Ga", 0.3333, 1.0, 0.1624], ["Ga", 0.1667, 0.1667, 0.1624], ["Ga", 0.3333, 0.5, 0.1624], ["Ga", 0.5, 0.8333, 0.1624], ["Ga", 0.5, 0.3333, 0.1624], ["Ga", 0.6667, 0.6667, 0.1624], ["Ga", 0.8333, 1.0, 0.1624], ["Ga", 0.6667, 0.1667, 0.1624], ["Ga", 0.8333, 0.5, 0.1624], ["Ga", 0.0, 0.8333, 0.1624], ["Ga", 1.0, 0.3333, 0.1624], ["N", 0.0, 0.5, 0.1758], ["N", 0.1667, 0.8333, 0.1758], ["N", 0.0, 0.0, 0.1758], ["N", 0.1667, 0.3333, 0.1758], ["N", 0.3333, 0.6667, 0.1758], ["N", 0.3333, 0.1667, 0.1758], ["N", 0.5, 0.5, 0.1758], ["N", 0.6667, 0.8333, 0.1758], ["N", 0.5, 0.0, 0.1758], ["N", 0.6667, 0.3333, 0.1758], ["N", 0.8333, 0.6667, 0.1758], ["N", 0.8333, 0.1667, 0.1758], ["Ga", 0.0, 0.5, 0.2166], ["Ga", 0.1667, 0.8333, 0.2166], ["Ga", 0.0, 0.0, 0.2166], ["Ga", 0.1667, 0.3333, 0.2166], ["Ga", 0.3333, 0.6667, 0.2166], ["Ga", 0.3333, 0.1667, 0.2166], ["Ga", 0.5, 0.5, 0.2166], ["Ga", 0.6667, 0.8333, 0.2166], ["Ga", 0.5, 0.0, 0.2166], ["Ga", 0.6667, 0.3333, 0.2166], ["Ga", 0.8333, 0.6667, 0.2166], ["Ga", 0.8333, 0.1667, 0.2166], ["N", 0.1667, 0.6667, 0.2299], ["N", 0.3333, 1.0, 0.2299], ["N", 0.1667, 0.1667, 0.2299], ["N", 0.3333, 0.5, 0.2299], ["N", 0.5, 0.8333, 0.2299], ["N", 0.5, 0.3333, 0.2299], ["N", 0.6667, 0.6667, 0.2299], ["N", 0.8333, 1.0, 0.2299], ["N", 0.6667, 0.1667, 0.2299], ["N", 0.8333, 0.5, 0.2299], ["N", 0.0, 0.8333, 0.2299], ["N", 1.0, 0.3333, 0.2299], ["H", 0.3333, 1.0, 0.2512], ["H", 0.1667, 0.1667, 0.2512], ["H", 0.3333, 0.5, 0.2512], ["H", 0.5, 0.8333, 0.2512], ["H", 0.6667, 0.6667, 0.2512], ["H", 0.6667, 0.1667, 0.2512], ["H", 0.8333, 0.5, 0.2512], ["H", 0.0, 0.8333, 0.2512], ["H", 1.0, 0.3333, 0.2512], ["O", 0.8352, 0.7086, 0.7436], ["Dy", 0.0376, 0.7642, 0.8785], ["Dy", 0.3015, 0.4595, 0.6538], ["Dy", 0.1575, 0.9947, 0.9383], ["Dy", 0.9508, 0.0543, 0.7962], ["O", 0.8252, 0.31, 0.8649], ["N", 0.6891, 0.0612, 0.9631], ["O", 0.3757, 0.1601, 0.7248], ["O", 0.8639, 0.506, 0.8144], ["Dy", 0.0486, 0.1176, 0.8701], ["O", 0.6243, 0.8863, 0.9045], ["O", 0.0117, 0.9094, 0.6725], ["O", 0.8372, 0.0503, 0.6948], ["O", 0.2351, 0.718, 0.7924], ["O", 0.1641, 0.1784, 0.8299], ["Dy", 0.248, 0.0641, 0.8095], ["O", 0.8329, 0.6863, 0.8573], ["N", 0.2684, 0.3415, 0.7025], ["Dy", 0.7672, 0.2554, 0.9358], ["O", 0.2567, 0.8626, 0.9556], ["Dy", 0.921, 0.3565, 0.8239], ["N", 0.8323, 0.1884, 0.6297], ["O", 0.3109, 0.13, 0.6697], ["Dy", 0.1443, 0.29, 0.9384], ["Dy", 0.0492, 0.7234, 0.8112], ["O", 0.6039, 0.2755, 0.6214], ["Dy", 0.5318, 0.1801, 0.659], ["N", 0.853, 0.0354, 0.841], ["N", 0.673, 0.2533, 0.7347], ["Dy", 0.7126, 0.4661, 0.8732], ["Dy", 0.9611, 0.691, 0.6572], ["O", 0.5325, 0.9842, 0.8383], ["O", 0.0127, 0.3961, 0.9303], ["Al", 0.2927, 0.8043, 0.7582], ["O", 0.3953, 0.5305, 0.7677], ["N", 0.1359, 0.796, 0.7417], ["Dy", 0.3327, 0.7812, 0.8496], ["N", 0.4417, 0.2167, 0.7819], ["Dy", 0.5063, 0.3096, 0.9313], ["O", 0.8259, 0.1125, 0.7535], ["Dy", 0.1895, 0.9556, 0.7059], ["N", 0.2274, 0.4826, 0.969], ["Dy", 0.819, 0.6269, 0.9374], ["N", 0.9762, 0.6367, 0.9707], ["O", 0.7155, 0.767, 0.9601], ["Dy", 0.3187, 0.4169, 0.8436], ["Dy", 0.7153, 0.0674, 0.8713], ["O", 0.9957, 0.5452, 0.6252], ["Dy", 0.6196, 0.3739, 0.8084], ["O", 0.5489, 0.4897, 0.7339], ["Dy", 0.3901, 0.0975, 0.8724], ["Dy", 0.6423, 0.6747, 0.7663], ["O", 0.9024, 0.1359, 0.9026], ["Dy", 0.5036, 0.6588, 0.9015], ["O", 0.908, 0.5545, 0.9031], ["O", 0.2864, 0.66, 0.7369], ["O", 0.3347, 0.8877, 0.8889], ["O", 0.1795, 0.3499, 0.8813], ["Al", 0.8166, 0.2712, 0.7567], ["Dy", 0.1255, 0.0904, 0.6468], ["O", 0.1471, 0.4305, 0.8198], ["O", 0.99, 0.4133, 0.7487], ["Dy", 0.834, 0.8464, 0.7071], ["Dy", 0.6923, 0.7522, 0.8348], ["O", 0.3194, 0.6535, 0.6255], ["Dy", 0.4242, 0.5882, 0.7179], ["O", 0.6325, 0.5765, 0.806], ["N", 0.1621, 0.9955, 0.6107], ["O", 0.772, 0.655, 0.6819], ["O", 0.1732, 0.5264, 0.6773], ["Dy", 0.4547, 0.9222, 0.9258], ["N", 0.0311, 0.905, 0.7915], ["Dy", 0.6362, 0.0063, 0.7213], ["O", 0.1694, 0.7734, 0.681], ["Dy", 0.0269, 0.1851, 0.7265], ["O", 0.1037, 0.618, 0.859], ["N", 0.5059, 0.3192, 0.8496], ["N", 0.2007, 0.899, 0.841], ["O", 0.4674, 0.4765, 0.6242], ["Dy", 0.7145, 0.4683, 0.7132], ["Al", 0.3801, 0.2678, 0.6959], ["Dy", 0.3512, 0.7645, 0.6639], ["O", 0.9588, 0.833, 0.9169], ["O", 0.1325, 0.2563, 0.7679], ["Al", 0.4945, 0.1483, 0.7511], ["O", 0.7053, 0.8649, 0.7935], ["Dy", 0.6401, 0.6402, 0.6461], ["O", 0.7577, 0.236, 0.7934], ["Dy", 0.6151, 0.0039, 0.7957], ["Dy", 0.8076, 0.9624, 0.9363], ["N", 0.0316, 0.9908, 0.7304], ["Dy", 0.3503, 0.317, 0.7552], ["Dy", 0.0877, 0.5971, 0.7145], ["O", 0.9008, 0.4937, 0.6849], ["O", 0.668, 0.8303, 0.6253], ["N", 0.5664, 0.1613, 0.9083], ["Dy", 0.0284, 0.4357, 0.886], ["O", 0.4748, 0.6537, 0.6738], ["N", 0.0182, 0.0778, 0.9581], ["Dy", 0.1916, 0.4953, 0.7763], ["O", 0.3389, 0.6824, 0.9207], ["O", 0.8269, 0.6791, 0.6227], ["Al", 0.0097, 0.8483, 0.7546], ["O", 0.6233, 0.7955, 0.7277], ["Dy", 0.7252, 0.0028, 0.654], ["Dy", 0.9688, 0.3899, 0.6531], ["O", 0.5518, 0.358, 0.6826], ["N", 0.6851, 0.374, 0.9586], ["O", 0.2099, 0.0878, 0.8962], ["N", 0.5359, 0.9855, 0.6751], ["O", 0.1453, 0.2956, 0.6266], ["N", 0.3185, 0.2079, 0.9566], ["Dy", 0.1515, 0.6113, 0.947], ["N", 0.4693, 0.6525, 0.8561], ["O", 0.6145, 0.523, 0.9094], ["N", 0.468, 0.9666, 0.7575]]}, "definitions": "The barrier for holes is the channel's valence edge less the insulator's, and that for electrons is the insulator's conduction edge less the channel's. By our own rule, the glass's valence edge passes over one filled level for every 20 anions, which in oxides usually puts it 0.2 to 0.7 eV under the highest, and with nitrogen can put it further. Its conduction edge passes over up to as many empty levels that are spread over fewer than ten atoms.", "run_times": ["r²SCAN and HSE06 on the channel's crystal in our DFT code (4 atoms): 11 s on 16 vCPUs (Intel Xeon).", "melt, quench and vibrations of the glass with PET-MAD, 6 runs (99 atoms): 1,153 to 1,555 s each on 4 vCPUs (AMD EPYC).", "r²SCAN relaxation of the glass in our DFT code, 6 runs (99 atoms): 160 to 822 s each on 16 vCPUs (Intel Xeon).", "levels of the glass in our DFT code, once with HSE06 and twice with dielectric-dependent PBE0, 6 runs (99 atoms): 350 to 639 s each on 16 vCPUs (Intel Xeon).", "melt and quench of the insulator on the channel with PET-MAD, 10 runs (284 atoms): 993 to 1,616 s each on 16 vCPUs (AMD EPYC, Intel Xeon).", "r²SCAN relaxation of the stack in our DFT code, 10 runs (374 atoms): 540 to 2,486 s each on 16 vCPUs (Intel Xeon)."]}